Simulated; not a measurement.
{"formula": "NbZn16", "space_group": "Cmcm", "property": "pair of antisites", "of": {"defect": "Nb and Zn on each other's sites", "charge": 0}, "method": {"name": "r²SCAN supercell, relaxed in a fixed cell", "program": "dft", "known_error": "It wasn't checked against measurement; in our tests larger cells changed it by up to 0.52 eV, and may change it by more where the two atoms aren't neighbours or leave their sites."}, "notes": ["Two nearby atoms of unlike elements, from among Nb and Zn, were exchanged in a supercell of 102 atoms that repeats every 11.3 Å, and all atoms were relaxed in the fixed cell.", "An element's sites are numbered in the order in which the structure lists them."], "values": {"energy_to_exchange_two_nearby_atoms_eV": 2.41}, "structure": {"cell": {"a": 7.622, "b": 11.278, "c": 11.468}, "sites": [["Nb", "4c", 0, 0.0472, 0.25], ["Zn", "4a", 0, 0, 0], ["Zn", "4c", 0, 0.2907, 0.25], ["Zn", "8f", 0, 0.1769, 0.64], ["Zn", "8f", 0, 0.3808, 0.533], ["Zn", "8g", 0.1628, 0.6423, 0.25], ["Zn", "16h", 0.1681, 0.1869, 0.0692], ["Zn", "16h", 0.2041, 0.4464, 0.1331]], "relaxed_in": "r²SCAN", "starting_structure": "a calculated one from the Materials Project"}, "ground_state": {"method": "r²SCAN", "program": "dft", "energy_above_hull_meV_per_atom": 0, "magnetic_order": "none"}, "notes_on_the_results": {"notes": ["The cheapest pair is Nb–Zn7 (2.86 Å), whose exchange takes 2.41 eV.", "The mean distance to the atoms that were nearest to each site goes from 2.86 to 2.88 Å with Zn on Nb's site (14 Zn and 1 Nb, which end at 2.62 to 3.42 Å) and from 2.70 to 2.76 Å with Nb on Zn7's site (8 Zn, which end at 2.70 to 2.89 Å). Those atoms are each site's nearest before the swap, and needn't be so afterwards. The distances that shorten by 0.4 Å or more, to under 3.6 Å, are 1 Nb–Zn from 3.71 to 3.21 Å and 1 Zn–Zn from 3.81 to 3.35 Å.", "One Zn lies 7.6 Å away, about as far as the supercell reaches, yet its bond to one Zn, which is 5.3 Å from the defect, goes from 2.79 to 2.95 Å. So the distortion may be that of the defect and its copies together, and a lone one's may differ. A learned potential (PET-OMat) gave DFT its first guesses, and found no other low minimum by pushing the atoms around this pair, leaving aside any in which it goes back. Also relaxed: Nb–Zn4 (4.62 Å), 0.06 eV higher; Nb–Zn3 (2.82 Å), 0.15 eV higher; Nb–Zn1 (2.92 Å) from a pushed guess, 0.15 eV higher; Nb–Zn4 (4.97 Å), 0.18 eV higher; Nb–Zn1 (2.92 Å) from its first guess, 0.22 eV higher; Nb–Zn6 (2.90 Å), 0.35 eV higher; Nb–Zn2 (2.75 Å) from a pushed guess, 0.49 eV higher; Nb–Zn5 (2.78 Å), 0.53 eV higher; Nb–Zn2 (2.75 Å) from its first guess, 0.57 eV higher. Part of that comparison is only on the relaxation's coarser k-points."]}, "run_times": {"this_property": ["The learned potential PET-OMat, relaxations of a supercell with an antisite pair (102 atoms, 8 defect positions): 89 s on 16 vCPUs (AMD EPYC).", "r²SCAN relaxation in a fixed cell, 11 runs (102 atoms, 3×3×3 k-mesh): from 2.7 min (4 steps) to 5.4 min (6 steps) on 16 vCPUs (AMD EPYC), summing to 46 min.", "r²SCAN single point, 24 runs: from 14 s (34 atoms, 81 k-points) to 9.1 min (102 atoms, 90 k-points) on 16 vCPUs (AMD EPYC), summing to 2.3 h.", "Together these used 49 vCPU-hours.", "Its runs, timed or not, include those on the perfect crystal."]}}